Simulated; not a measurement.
{"formula": "MgPt3O6", "space_group": "Cmmm", "property": "elastic stiffness", "method": {"name": "r²SCAN, from the stresses under strains of about 1% with the atoms relaxed, at 0 K", "program": "dft", "known_error": "In our tests of r²SCAN on semiconductors and insulators without moments, the bulk modulus was typically 6% from the measured one (167 crystals), and the shear modulus 4%, mostly too high (57)."}, "notes": ["The constants are the independent ones, in Voigt's notation, with x along a and y in the plane of a and b.", "The first three moduli are a polycrystal's, as Hill's means of Reuss's and Voigt's bounds, and they give the sound speeds and the Debye temperature. The hydrostatic bulk modulus is a single crystal's, in the limit of zero pressure. The minimum conductivity is Cahill's estimate of what vibrations alone would carry in the same solid fully disordered, at high temperature, and isn't the crystal's.", "An elastically stable crystal can still have unstable vibrations.", "The values leave out spin–orbit coupling."], "caution": "The crystal's structure or ground state is in some doubt; see the notes after the results.", "values": {"bulk_modulus_GPa": 212, "shear_modulus_GPa": 78.3, "young_modulus_GPa": 209, "poisson_ratio": 0.34, "elastically_stable": true, "elastic_constants_GPa": {"C11": 352, "C12": 153, "C13": 128, "C22": 357, "C23": 139, "C33": 357, "C44": 31.3, "C55": 71.2, "C66": 122}, "density_g_per_cm3": 10.5, "hydrostatic_bulk_modulus_GPa": 212, "bulk_modulus_bounds_GPa": [212, 212], "shear_modulus_bounds_GPa": [68.6, 88.1], "universal_anisotropy_index": 1.4, "bulk_over_shear_modulus": 2.7, "young_moduli_along_x_y_z_GPa": [271, 267, 287], "linear_compressibilities_along_x_y_z_per_TPa": [1.6, 1.47, 1.65], "longitudinal_sound_speed_km_per_s": 5.5, "transverse_sound_speed_km_per_s": 2.74, "mean_sound_speed_km_per_s": 3.07, "debye_temperature_K": 409, "minimum_lattice_thermal_conductivity_W_per_m_K": 1.2}, "structure": {"cell": {"a": 7.095, "b": 9.909, "c": 3.187}, "sites": [["Mg", "2a", 0, 0, 0], ["Pt", "2b", 0.5, 0, 0], ["Pt", "4f", 0.25, 0.25, 0.5], ["O", "4j", 0, 0.1482, 0.5], ["O", "8p", 0.2129, 0.3727, 0]], "relaxed_in": "r²SCAN", "starting_structure": "a calculated one from the Materials Project"}, "ground_state": {"method": "r²SCAN", "program": "dft", "energy_above_hull_meV_per_atom": 0, "magnetic_order": "none"}, "notes_on_the_results": {"notes": ["The remaining notes are on the crystal's structure and ground state.", "In our tests on compounds of Rh, Ir, Pd, Pt or Au with oxygen or a halogen, so narrow a gap in r²SCAN was typically 45 to 65% narrower than HSE06's, which may itself be too wide."]}, "run_times": {"this_property": ["r²SCAN relaxation in a fixed cell for the elastic constants, 7 runs (10 atoms, 432 k-points): from 6 s (1 step) to 14 s (4 steps) on 16 vCPUs (AMD EPYC), summing to 78 s."]}}